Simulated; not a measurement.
{"formula": "Li2AgPb", "space_group": "F-43m", "property": "surface energy and work function", "of": {"face": "(1 1 1)", "terminations": ["Li, with Pb at 0.97 Å beneath it as cut", "Li, with Ag at 0.96 Å beneath it as cut"]}, "method": {"name": "r²SCAN on a slab", "program": "dft", "known_error": "In our r²SCAN tests, work functions were 0.2 eV too low on average and up to 0.7 (37 faces of 16 crystals), and five elements' mean surface energies within 21% of measurement; compounds' are untested."}, "notes": ["The surface stress is rough: in our test on one face of a metal, it went from 0.8 to 1.9 N/m with the mesh and the thickness.", "The cut breaks 20.6 Li–Ag (2.90 to 3.34 Å), 20.6 Li–Pb (2.90 to 3.34 Å), 15.5 Li–Li (2.90 Å) and 5.2 Ag–Pb (2.90 Å) bonds per nm², for the two new faces together.", "The slab's two sides differ, so its energy and stress are their means, and any pair of numbers is in the order of the terminations.", "The slab is bare and stoichiometric. A learned potential (PET-OMat) chose its cut and starting positions, from which r²SCAN relaxed it, with its middle held. A reconstruction may have been missed, and no other thickness was tried.", "The values leave out spin–orbit coupling."], "caution": "The crystal's structure or ground state is in some doubt; see the notes after the results.", "values": {"mean_surface_energy_J_per_m2": 0.57, "work_function_eV": [3.08, 2.91], "mean_tensile_surface_stress_averaged_over_directions_N_per_m": 0.0, "outer_atoms_move_out_from_slab_middle_A": [{"Li": -0.12}, {"Li": -0.28}]}, "structure": {"cell": {"a": 6.69}, "sites": [["Li", "4a", 0, 0, 0], ["Li", "4c", 0.25, 0.25, 0.25], ["Ag", "4b", 0.5, 0.5, 0.5], ["Pb", "4d", 0.75, 0.75, 0.75]], "relaxed_in": "r²SCAN", "starting_structure": "a measured one from the Crystallography Open Database", "slab": {"atoms": 16, "thickness_A": 15.4, "surface_cell": {"a": 4.73, "b": 4.73, "gamma": 120.0}}}, "ground_state": {"method": "r²SCAN", "program": "dft", "energy_above_hull_meV_per_atom": 0, "magnetic_order": "none"}, "notes_on_the_results": {"notes": ["Another cut of this face gives 0.68 J/m², as the mean of its two sides.", "The remaining notes are on the crystal's structure and ground state.", "Learned potentials relaxed some other structures of this formula and put them higher, and DFT didn't calculate them, so one may still be lower."]}, "run_times": {"this_property": ["The learned potential PET-OMat, first guess at the structure, which DFT may not use (4 atoms): 6 s on 4 vCPUs (Intel Xeon).", "The learned potential PET-OMat, screening and relaxations of candidate slabs, 3 runs (at most 112 atoms): from 27 s (1 face) to 1.7 min (8 faces) on 16 vCPUs (AMD EPYC), summing to 2.8 min.", "r²SCAN relaxation in a fixed cell, 5 runs (cell with vacuum): from 12 s (16 atoms, 64 k-points, 4 steps) to 71 s (32 atoms, 40 k-points, 6 steps) on 16 vCPUs (AMD EPYC), summing to 3.2 min.", "r²SCAN single point, 6 runs: from 14 s (16 atoms, 144 k-points, cell with vacuum) to 56 s (32 atoms, 84 k-points, cell with vacuum) on 16 vCPUs (AMD EPYC), summing to 4.0 min.", "r²SCAN single point, 4 runs: from 38 s (4 atoms, 2,448 k-points) to 84 s (4 atoms, 3,024 k-points) on 4 vCPUs (AMD EPYC), summing to 4.2 min.", "Together these used 2.9 vCPU-hours.", "These runs were for 5 cuts of its faces together."]}}